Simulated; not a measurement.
{"formula": "Fe3O2F4", "space_group": "C2/m", "property": "magnetic ground state among collinear orders", "method": {"name": "r²SCAN+U (U = 2.5 eV on Fe)", "program": "dft", "known_error": "On oxides and halides with a U in our tests, it told rightly whether a magnet has a net moment or is an antiferromagnet in 158 of 184, missed measured ordered moments by 0.3 μB on average, and gave an order to 10 of 11 that really have none. Its competing phases and elements may have used any of our builds. Put on one zero, their energies agreed within 0.13 meV per atom in nine of ten, but about one magnetic run in fifty ended in another state."}, "notes": ["The moments are spins alone, and a site's is that within a sphere whose radius is about 0.4 of its atom's shortest bond.", "A label such as Fe1 counts that element's sites, in the structure's order.", "In our tests on five chlorides and bromides, the gap in r²SCAN with a U was up to 1.5 eV too narrow. We have tested no fluoride, whose gap may be several eV too narrow."], "caution": "Some of these results are doubtful; see the notes after them.", "values": {"magnetic_order": "ferrimagnetic", "kind_of_order_is_decided_in_this_method": true, "net_moment_μB_per_formula_unit": 1.0, "magnetisation_T": 0.11, "site_moments_μB": {"Fe1": 3.98, "Fe2": -3.92, "Fe3": 3.91, "Fe4": -3.31, "O1": 0.2, "O2": 0.14, "F2": 0.06}, "list_of_orders": [{"order": "the ground state's order (spins opposed in none of the Fe3–Fe3 pairs at 2.88 Å, none of the Fe2–Fe4 pairs at 3.07 Å, none of the Fe1–Fe3 pairs at 3.16 Å, all of the Fe3–Fe4 pairs at 3.38 Å, all of the Fe2–Fe3 pairs at 3.63 Å, all of the Fe1–Fe4 pairs at 3.75 Å and all of the Fe2–Fe3 pairs at 3.75 Å)", "energy_meV_per_magnetic_atom": -133}, {"order": "spins opposed in none of the Fe3–Fe3 pairs at 2.88 Å, half of the Fe2–Fe4 pairs at 3.07 Å, all of the Fe1–Fe3 pairs at 3.16 Å, half of the Fe3–Fe4 pairs at 3.38 Å, all of the Fe2–Fe3 pairs at 3.63 Å, half of the Fe1–Fe4 pairs at 3.75 Å and all of the Fe2–Fe3 pairs at 3.75 Å", "energy_meV_per_magnetic_atom": -120}, {"order": "spins opposed in none of the Fe3–Fe3 pairs at 2.88 Å, none of the Fe2–Fe4 pairs at 3.07 Å, all of the Fe1–Fe3 pairs at 3.16 Å, all of the Fe3–Fe4 pairs at 3.38 Å, all of the Fe2–Fe3 pairs at 3.63 Å, none of the Fe1–Fe4 pairs at 3.75 Å and all of the Fe2–Fe3 pairs at 3.75 Å", "energy_meV_per_magnetic_atom": -119}, {"order": "spins opposed in all of the Fe3–Fe3 pairs at 2.88 Å, none of the Fe2–Fe4 pairs at 3.07 Å, half of the Fe1–Fe3 pairs at 3.16 Å, half of the Fe3–Fe4 pairs at 3.38 Å, half of the Fe2–Fe3 pairs at 3.63 Å, all of the Fe1–Fe4 pairs at 3.75 Å and half of the Fe2–Fe3 pairs at 3.75 Å", "energy_meV_per_magnetic_atom": -97}, {"order": "parallel spins", "energy_meV_per_magnetic_atom": 0}]}, "structure": {"cell": {"a": 6.453, "b": 6.912, "c": 9.169, "beta": 90.58}, "sites": [["Fe", "2a", 0, 0, 0], ["Fe", "2d", 0, 0.5, 0.5], ["Fe", "4i", 0.0143, 0, 0.6558], ["Fe", "4i", 0.4687, 0, 0.8337], ["O", "4i", 0.175, 0, 0.832], ["O", "4i", 0.2043, 0, 0.496], ["F", "4g", 0, 0.2898, 0], ["F", "4i", 0.2161, 0, 0.1671], ["F", "8j", 0.0038, 0.2966, 0.3405]], "relaxed_in": "r²SCAN+U (U = 2.5 eV on Fe)", "starting_structure": "a calculated one from the Materials Project"}, "ground_state": {"method": "r²SCAN+U", "program": "dft", "energy_above_hull_meV_per_atom": 40}, "notes_on_the_results": {"notes": ["By their coarse meshes of k-points, the list's energies can be several meV off.", "Spins are parallel out to 3.16 Å, and opposed in all of the Fe3–Fe4 pairs at 3.34 Å and in all of the Fe1–Fe4 pairs at 3.40 Å.", "This is the lowest state found from 37 collinear starts. The list's distances and energies, per Fe, are from rougher runs with fewer k-points, on the structure relaxed from parallel spins. With the two compared states relaxed and with the full k-points, this state lies 140 meV per Fe below parallel spins. The list leaves out further states, from −119 up.", "The electrons with a U may settle in several states, and this is the lowest that a search found in this cell."]}}